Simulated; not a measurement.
{"formula": "Mg3GeTe4", "space_group": "I-42m", "property": "infrared spectrum", "method": {"name": "r²SCAN+rVV10, from the harmonic vibrations at Γ and the Born charges, with the response to a field in r²SCAN", "program": "dft", "known_error": "In our tests of r²SCAN on 200 measured infrared and Raman lines of 41 crystals, half of the frequencies were within 1.6% and nine in ten within 7%, soft ones worst, but no intensity was compared with a measurement."}, "notes": ["By symmetry, the optical modes are 2A1 + 2B1, seen in Raman spectra alone; 4B2 + 6E, seen in both Raman and infrared spectra; and A2, seen in neither.", "Only a few kinds of bond are examined in naming a mode's motion, so it may also stretch others.", "The lines are at their harmonic, transverse frequencies. Stability away from Γ wasn't calculated. Intensities are areas, averaged over directions and for a mole of the formula as it's written. A relative one has the largest as 100, and is null where symmetry forbids the line. Brackets give the direction of the field that is absorbed. Only the main shares of the kinetic energy are given.", "The values leave out spin–orbit coupling.", "The remaining notes are on the crystal's structure and ground state.", "The gap in r²SCAN+rVV10 is typically 20 to 30% too narrow, by our tests."], "caution": "Some of these results are doubtful; see the notes after them.", "structure": {"cell": {"a": 6.502, "c": 13.019}, "sites": [["Mg", "2a", 0, 0, 0], ["Mg", "4d", 0, 0.5, 0.25], ["Ge", "2b", 0, 0, 0.5], ["Te", "8i", 0.2424, 0.2424, 0.1282]], "relaxed_in": "r²SCAN+rVV10", "starting_structure": "a calculated one from the Alexandria database"}, "values": {"infrared_active_lines": 10, "strongest_line_cm-1": 246, "its_intensity_km_per_mol": 568, "total_intensity_km_per_mol": 1972, "highest_polar_longitudinal_frequency_cm-1": 280, "lines": [{"frequency_cm-1": 41, "symmetry": "E (⊥ c)", "relative_intensity": 4, "raman_active": true, "kinetic_energy": "Te 84%"}, {"frequency_cm-1": 58, "symmetry": "B2 (∥ c)", "relative_intensity": 0, "raman_active": true, "kinetic_energy": "Te 78%"}, {"frequency_cm-1": 64, "symmetry": "E (⊥ c)", "relative_intensity": 0, "raman_active": true, "kinetic_energy": "Te 85%"}, {"frequency_cm-1": 65, "symmetry": "B1", "relative_intensity": null, "raman_active": true, "kinetic_energy": "Te 81%, Mg 19%"}, {"frequency_cm-1": 109, "symmetry": "A1", "relative_intensity": null, "raman_active": true, "kinetic_energy": "Te 100%"}, {"frequency_cm-1": 114, "symmetry": "A2", "relative_intensity": null, "raman_active": false, "kinetic_energy": "Te 100%"}, {"frequency_cm-1": 120, "symmetry": "A1", "relative_intensity": null, "raman_active": true, "kinetic_energy": "Te 100%"}, {"frequency_cm-1": 150, "symmetry": "E (⊥ c)", "relative_intensity": 33, "raman_active": true, "kinetic_energy": "Ge 78%, Te 21%", "motion": "stretches Ge–Te"}, {"frequency_cm-1": 153, "symmetry": "B2 (∥ c)", "relative_intensity": 20, "raman_active": true, "kinetic_energy": "Ge 70%, Te 28%", "motion": "stretches Ge–Te"}, {"frequency_cm-1": 227, "symmetry": "B1", "relative_intensity": null, "raman_active": true, "kinetic_energy": "Mg 81%, Te 19%", "motion": "stretches Mg–Te"}, {"frequency_cm-1": 232, "symmetry": "E (⊥ c)", "relative_intensity": 25, "raman_active": true, "kinetic_energy": "Mg 84%, Te 15%", "motion": "stretches Mg–Te"}, {"frequency_cm-1": 238, "symmetry": "E (⊥ c)", "relative_intensity": 67, "raman_active": true, "kinetic_energy": "Mg 86%", "motion": "stretches Mg–Te"}, {"frequency_cm-1": 242, "symmetry": "B2 (∥ c)", "relative_intensity": 77, "raman_active": true, "kinetic_energy": "Mg 83%, Te 16%", "motion": "stretches Mg–Te"}, {"frequency_cm-1": 246, "symmetry": "E (⊥ c)", "relative_intensity": 100, "raman_active": true, "kinetic_energy": "Mg 96%", "motion": "stretches Mg–Te"}, {"frequency_cm-1": 259, "symmetry": "B2 (∥ c)", "relative_intensity": 21, "raman_active": true, "kinetic_energy": "Mg 96%", "motion": "stretches Mg–Te"}]}, "ground_state": {"method": "r²SCAN+rVV10", "program": "dft", "energy_above_hull_meV_per_atom": 115, "magnetic_order": "none"}, "notes_on_the_results": {"notes": ["The Born charges, as means over directions and each element's atoms, are 1.95 for Mg, 1.97 for Ge and −1.96 for Te. A line's dipole needn't follow from the mean Born charges, since their principal values run from 1.32 to 2.31 for Mg and from −2.71 to −1.52 for Te.", "The stiffness against its softest strain is too small, or too uncertain, to tell whether the structure is mechanically stable."]}, "run_times": {"this_property": ["r²SCAN+rVV10 finite-difference Γ-point phonons with their ground state (8 atoms, 75 k-points): 22 s on 16 vCPUs (AMD EPYC).", "r²SCAN DFPT permittivity and Born charges with their ground state (8 atoms, 75 k-points, further k-points of its own for the field's response): 26 s on 16 vCPUs (Intel Xeon).", "Together these used 13 vCPU-minutes."]}}